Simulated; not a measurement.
{"formula": "Sr2Pd4AgIn3", "space_group": "P-4m2", "property": "optical response and colour of a metal", "method": {"name": "r²SCAN", "program": "dft", "known_error": "In our tests on 21 metals, its reflectance near 633 nm missed the measured one by 4 percentage points in the median, but by 19 to 28 in copper, TiN and AuAl₂, and in an earlier test by 38 in VN."}, "notes": ["The spectrum is that of independent particles, without local fields or spin–orbit coupling. The free electrons' damping isn't calculated, but taken as 0.1 eV. The transitions between bands are smeared by 0.1 eV, and their lifetimes, which would smooth peaks and dips, are left out.", "A reflectance is a flat surface's at normal incidence, and the colour is that of its mirror reflection in daylight. They and ε are means over polarisations. The film is free-standing and has that mean ε, and the sunlight is AM1.5G. The sphere is far smaller than the wavelength, and a value for a range is a mean over photon energy.", "The lowest plasmon is taken as the first energy at which ε₁ rises through zero with an ε₂ under 2, or under 5 if that zero is sharp. The strongest peak of energy loss can lie far higher. Over 8 eV ε₁ often grazes zero, so the plasmon can be many eV wide, and another zero could have counted. Its energy hasn't been tested against measurement."], "structure": {"cell": {"a": 4.618, "c": 10.809}, "sites": [["Sr", "2g", 0, 0.5, 0.2484], ["Pd", "1a", 0, 0, 0], ["Pd", "1b", 0.5, 0.5, 0], ["Pd", "2g", 0, 0.5, 0.6345], ["Ag", "1c", 0.5, 0.5, 0.5], ["In", "1d", 0, 0, 0.5], ["In", "2g", 0, 0.5, 0.8777]], "relaxed_in": "r²SCAN", "starting_structure": "a calculated one from the Alexandria database"}, "values": {"unscreened_plasma_energy_of_free_electrons_eV": 4.77, "least_unscreened_plasma_energy_over_polarisations_eV": 3.77, "polarisation_of_plasmon_and_onset": "across c", "lowest_plasmon_eV": 10.1, "interband_onset_eV": null, "reflectance_percent": {"450 nm": 50, "550 nm": 61, "633 nm": 72, "650 nm": 73}, "permittivity_at_633_nm": {"ε1": -11, "ε2": 8.0}, "interband_ε2": {"0.5 eV": 72, "0.75 eV": 46, "1 eV": 34, "1.25 eV": 21, "1.5 eV": 14, "2 eV": 7.4, "3 eV": 6.0, "5 eV": 3.6}, "plasmonic_quality_−ε1/ε2_at_633_nm": 1.3, "colour_CIELAB": {"L*": 83, "a*": 5, "b*": 12, "C*": 13}, "sunlight_absorbed_by_an_opaque_piece_percent": 30, "daylight_through_a_10_nm_film_percent": 47, "width_of_hyperbolic_range_eV": 0.0, "absorption_of_a_small_sphere_in_water_um2_per_um3": {"400 to 700 nm": 34, "700 to 1350 nm": 4.4}, "mean_interband_ε2_from_800_to_2500_nm": 34}, "ground_state": {"method": "r²SCAN", "program": "dft", "energy_above_hull_meV_per_atom": 59, "magnetic_order": "none"}, "notes_on_the_results": {"notes": ["The free electrons' plasma energy is 4.77 eV (5.2 across c and 3.8 along c). The plasmon is given for light polarised across c, where the crystal conducts best. That polarisation's ε₁ first rises through zero at 4.84 eV, but with an ε₂ of 3.2 that is too damped to count as a plasmon. With such a loss a zero counts only if its width is under a fifth of its energy, and this one's width is more than that energy. The lowest zero that is sharp, or has little loss, is the plasmon at 10.10 eV.", "For light polarised across c, the ε₂ of the transitions between bands is already over 1 at 0.3 eV, the lowest energy that is looked at, so no onset is given. A clear window, in which it stays under 1 just above the plasmon, is looked for only where the plasmon lies under 5 eV.", "At 633 nm, depending on the polarisation, it reflects 70% across c and 76% along c, a contrast of 6 points.", "The absorption of a small sphere of it in water has no strong, clear peak between 0.5 and 5 eV, but rises to 83 μm² per μm³ by 5 eV. The sphere's plasmon needs ε₁ near −3.5 and a small ε₂.", "From 5.34 eV to 6.05 eV, ε₁ is negative for one polarisation and positive for another, and that is the widest of several such stretches. But to count as hyperbolic it has to be larger in size than ε₂ in both, and no such range is 0.05 eV wide. Within that stretch it comes nearest at 5.95 eV, where ε is 0.25 + 2.9i across c and −0.22 + 2.4i along c."]}, "run_times": {"this_property": ["r²SCAN single point with independent-particle optics (10 atoms, 256 k-points, 128-point k-mesh for the optics, 174 bands, k·p interpolation between the k-points): 4.0 min on 4 vCPUs (Intel Xeon)."]}}